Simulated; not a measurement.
{"fragment": "Hf(HN(CH3)2)(NH2)", "formula": "HfC2H9N2", "face": "HfN(100)", "about": "Part of a network of reactions for the thermal atomic layer deposition of HfN on itself. The slab was cut from the crystal at rev-vdW-DF2's lattice (a = 4.529 Å), and is 6.9 Å thick, with its lowest 50% of atoms held and Hf and N outermost. In rev-vdW-DF2 it had the lowest surface energy of 6 endings with the film's own formula, of 6 low-index faces that aren't polar, each in its smallest cell. In rev-vdW-DF2's tests of this slab with Cl, CO and an adatom, a finer k-mesh than the energies' moved an energy of adsorption by up to 0.02 eV (1.1%), a wider cell (where the site was the same) by 0.01 eV (0.6%), and more held layers by 0.07 eV (3.0%), where the percentages are of those energies' mean size. Its low work function can bring the program's warning of density in the vacuum, but 7.5 Å more vacuum moved the energies of NH₃, NH₂ and Br by at most 0.001 eV (0.1% of their binding). Vibrations are taken on a rigid slab, so by the reduced mass the stretch of a bond to one of its N, other than H's, can be a quarter or more too low.", "method": "Plane-wave PAW DFT. rev-vdW-DF2 made the structures and vibrations, from starts that learned potentials proposed, and r²SCAN+rVV10, optB88-vdW and RPBE are single points on those structures. optB88-vdW is close kin to rev-vdW-DF2, so their agreement shows little, and RPBE has no dispersion, so it binds large fragments too weakly. A star marks what is adsorbed. Each fragment is alone in its cell on a clean face, where a film that grows is crowded and rough. Energies are electronic, with no zero-point energy unless they say so. The slab is Hf40N40, with its lowest 40 atoms held, in a cell of 1.03 nm² by 25 Å, with a dipole correction. Its k-mesh is 2×2 shifted for structures and 3×3 for energies, which are extrapolated from a Gaussian smearing of 0.2 eV. Each energy had a search for lower electronic states. rev-vdW-DF2's also tested for a magnet, and the other methods have spin only where it found one. Free molecules and solids were relaxed in rev-vdW-DF2 too, in cells and meshes of their own, and each method has one cutoff for them and the slab. Atoms count as bonded within 1.22 times the sum of their covalent radii plus 0.1 Å, and hollows of different stacking aren't told apart. Wavenumbers are with the slab held still, so by the reduced mass the stretch of a bond to one of its atoms is too low, by up to about half where that atom is much the lighter.", "search": "The learned potential PET-MAD relaxed 112 starts, which were made by docking it at random sites. It then tried 96 changes to the lowest. Another learned potential relaxed 144 more starts. DFT relaxed 5 of the proposed structures.", "known_errors": ["Against 9 binding energies of H, O and small molecules on Ru, Rh and Ir, derived from measurements, the mean absolute error was 0.33 eV (29% of the mean size) in rev-vdW-DF2, 0.49 (43%) in r²SCAN+rVV10, 0.33 (29%) in optB88-vdW and 0.29 (25%) in RPBE. In rev-vdW-DF2, all of them were too strong. RPBE's error is mostly that of NH₃ and two alkanes, which it binds too weakly or not at all. In rev-vdW-DF2, 7 differences between them of over 0.2 eV (0.61 on average) were 25% off, and 100% had the right sign. So rev-vdW-DF2 missed our pass mark (0.2 eV and 25%, with differences under 50% off and 85% right in sign). Trends between faces are barely tested. No measured case had a halogen, a precursor or a large ligand, or was on Mo or a compound.", "In all 26 whole reactions that were checked against tabulated enthalpies (of metal halides, carbonyls and RuO₄), all four methods put the way from the gaseous precursor to the film too far uphill, by a mean 1.6 to 1.9 eV a molecule (47% to 57% of the mean size). Their spread doesn't show this error, and how it's shared among the steps is unknown.", "A random 75 early fragments were searched again, about three times as hard and from another seed. In rev-vdW-DF2 that found a state over 0.1 eV lower (3% of a mean formation energy) in 6 of them, by at most 0.8 eV. The larger ones among them had had about 50 to 65 starts on PET-MAD, where later ones have 112."], "formation_energy_eV": {"reaction": "Hf(solid) + 2 CH4(g) + 2 NH3(g) → Hf(HN(CH3)2)(NH2)* + 2.5 H2(g)", "rev-vdW-DF2": 0.71, "r²SCAN+rVV10": 0.68, "optB88-vdW": 0.47, "RPBE": 2.13, "range": "1.66 eV, 166% of their mean size (0.24 eV without RPBE)", "signs": "agree"}, "in_rev-vdW-DF2": {"bonded": "Hf to 4 Hf and 1 N; N to 1 Hf", "bonds_to_the_slab_Å": {"Hf1–N(s)": [2.12], "Hf1–Hf(s)": [3.11, 3.13, 3.13, 3.14], "N12–Hf(s)": [2.3]}, "own_bonds_Å": {"Hf1–N6": 2.34, "C2–N6": 1.48, "N6–C8": 1.48, "Hf1–N12": 2.15}, "bader_charge_e": 0.19, "bader_charges_e": {"Hf1": 0.99, "C2": 0.3, "N6": -1.08, "C8": 0.3, "N12": -1.35}, "work_function_eV": {"clean": 2.87, "with_it": 2.04}, "d_band_centre_of_the_bonded_atoms_when_clean_eV": 1.44, "largest_move_of_a_slab_atom_Å": 0.12, "wavenumbers_cm-1": "42 45 50 75 83 118 122 140 166 207 216 293 326 410 461 464 576 590 850 933 998 1050 1103 1185 1210 1377 1397 1409 1426 1437 1442 1448 1456 2911 2914 2982 2990 3009 3018 3056 3280 3364", "structure_Å": "Hf1 0.00 0.00 2.08; C2 2.00 1.11 4.42; H3 2.73 0.99 3.60; H4 1.97 0.17 5.00; H5 2.33 1.93 5.09; N6 0.67 1.38 3.85; H7 0.76 2.21 3.22; C8 -0.36 1.66 4.87; H9 -0.05 2.49 5.53; H10 -0.52 0.76 5.48; H11 -1.30 1.92 4.36; N12 -0.96 -1.91 2.26; H13 -1.90 -1.92 2.69; H14 -0.40 -2.68 2.67; Hf(s) -2.07 1.03 -0.03; Hf(s) 1.01 2.06 -0.06; Hf(s) 2.04 -1.04 -0.02; Hf(s) -1.06 -2.07 -0.03; N(s) -0.02 -0.02 -0.04"}, "run_times": ["a search for a fragment's poses with the learned potential PET-MAD (94 atoms): 623 s on 16 vCPUs (AMD EPYC).", "relaxations with a learned potential, and not DFT (94 atoms): 39 s on one shared H100.", "rev-vdW-DF2 relaxation of a slab, 6 runs (80 to 94 atoms): 41 to 1,088 s each on 16 vCPUs (AMD EPYC, Intel Xeon).", "rev-vdW-DF2 single point on a slab, with a search for lower electronic states, 3 runs (80 to 94 atoms): 50 to 1,243 s each on 16 vCPUs (AMD EPYC, Intel Xeon).", "r²SCAN+rVV10 single point on a slab, with a search for lower electronic states, 2 runs (80 to 94 atoms): 185 to 308 s each on 16 vCPUs (AMD EPYC).", "optB88-vdW single point on a slab, with a search for lower electronic states, 2 runs (80 to 94 atoms): 68 to 139 s each on 16 vCPUs (AMD EPYC).", "RPBE single point on a slab, with a search for lower electronic states, 2 runs (80 to 94 atoms): 60 to 108 s each on 16 vCPUs (AMD EPYC).", "rev-vdW-DF2 force constants of an adsorbate by finite differences in the DFT code, 3 runs (94 atoms): 625 to 4,078 s each on 16 vCPUs (AMD EPYC, Intel Xeon)."]}